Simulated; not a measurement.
{"formula": "VNi4Zn", "space_group": "C2/m", "property": "Bader charges", "method": {"name": "r²SCAN, with Bader's analysis of the density", "program": "our DFT code", "known_error": "In our tests on over 100 crystals, our DFT code's and VASP's mean charges of an element differed by 0.01 e in the median, and by about 0.3 e at most, in perchlorates, where our DFT code's match a calculation with all the electrons."}, "notes": ["A Bader charge is not an oxidation state: in a salt it's usually smaller, and in an alloy it also counts how the atoms share the space.", "Our own script averages the atoms' charges, and gives any maximum of the density on a bond between two like atoms of a non-metal or metalloid to those atoms.", "Electrons between the atoms, as in an electride, count as an atom's unless the density has a maximum there."], "values": {"mean_charges_e": {"V": 0.98, "Ni": -0.31, "Zn": 0.26}, "mean_basin_volumes_Å3": {"V": 9.6, "Ni": 11.6, "Zn": 10.8}}, "structure": {"cell": {"a": 8.379, "b": 2.513, "c": 7.005, "beta": 114.87}, "sites": [["V", "2a", 0, 0, 0], ["Ni", "4i", 0.3287, 0, 0.1641], ["Ni", "4i", 0.3336, 0, 0.6668], ["Zn", "2c", 0, 0, 0.5]], "relaxed_in": "r²SCAN", "starting_structure": "a calculated one from the Alexandria database"}, "ground_state": {"method": "r²SCAN", "program": "our DFT code", "energy_above_hull_meV_per_atom": 91, "magnetic_order": "none"}, "run_times": {"this_property": ["Our DFT code, r²SCAN single point with Bader charges (6 atoms, 1,458 k-points): 35 s on 4 vCPUs (AMD EPYC)."]}}